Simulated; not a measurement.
{"material": "Sb(0001) on Ti-ended Ti₂SnC(0001) (211 MAX structure)", "family": "metal films on conducting carbides and nitrides", "design": {"metal": "Sb(0001)", "substrate": "Ti2SnC(0001):Ti"}, "interface": "Sb(0001) on Ti-ended Ti₂SnC(0001) (211 MAX structure)", "metal_structure": "α-arsenic", "model": "A clean film on a clean face, at 0 K. It is strained to a common cell with at least six of its atoms to a layer, and never to a smaller one or a multiple of that, even where the two lattices match, so it usually meets the face at many different sites. The work of adhesion is the work to part them, or twice the metal's surface energy if that is less. The contact angle follows from it by the Young–Dupré equation.", "method": "r²SCAN+rVV10 with PAW at 450 eV, in the DFT code. The learned potential PET-MAD searched for the face's reconstruction and the film's placing, and DFT relaxed the lowest that it found, with the ceramic's lower half held and the film's outer layers rigid. There is no dipole correction. Each material's crystal and surface energy, and an insulator's band edges, were calculated once beforehand, and aren't among this design's timed runs.", "check_against_measurements": {"summary": "The work of adhesion was compared with published wetting, mostly read at second hand (Samsonov 1980, Xiao 1996, Nicholas 1998, Frage 2002, and others). Nearly all is of liquid drops, whose works were divided by 0.78, the median ratio of the liquids' measured tensions to the calculated surface energies. Only six pairs on these crystals were scored, too few for a verdict. Changes between Ag, Cu, Co and Ni on TiN were 0.89 J/m² off, against 1.68 for predicting none. The one change of substrate was 2.7 J/m² off, against a single doubtful angle for Co on ZrN, so the least change is supported only for a change of metal. On TiN and TiC, Ag, Cu, Co and Sn came out 0.5 to 1.2 J/m² too high. Pairs that reacted in the laboratory or were disputed were left out, though some are allowed here, such as Co on TiC. The angle was not scored, and the height is unchecked. Those six are all on the rock salt structure. Two that were found later, Cu on Mo₂C and Ag on Ti₂SnC, were missed by 0.1 and 0.2 J/m². The second was calculated to wet fully, so its value is just twice silver's surface energy. The other structures are unchecked, as are films of Sb, Bi and compounds.", "properties": {"work of adhesion": {"bar": "missed, with an error in a change of 1.30 J/m² where at most 0.45 was allowed, on 4 independent changes where 8 were needed", "least_change_taken_as_resolved": "1.5 J/m²"}}}, "warnings": ["This face's ending names its highest atoms, or an ionic crystal's highest cation, which needn't make up its whole outer plane."], "caution": "Some of these results are doubtful; see the notes after them.", "work_of_adhesion_J_per_m2": 0.6, "work_to_part_J_per_m2": 2.14, "work_to_part_before_sides_relax_J_per_m2": 2.31, "work_to_part_by_PET_MAD_J_per_m2": 1.97, "contact_angle_degrees": 0, "metal_surface_energy_J_per_m2": 0.3, "ceramic_surface_energy_mean_of_both_faces_J_per_m2": 2.21, "first_layer_above_highest_ceramic_atom_angstrom": 2.31, "first_layer_to_nearest_ceramic_atom": {"Sb–Ti": {"least_angstrom": 2.67, "mean_angstrom": 2.75}, "Sb–C": {"least_angstrom": 3.48, "mean_angstrom": 3.68}, "Sb–Sn": {"least_angstrom": 7.01, "mean_angstrom": 7.03}}, "in_the_top_angstrom_of_a_cell_of_the_bare_face": "1 Ti", "area_angstrom2": 103.5, "film_principal_strains": [-0.0452, -0.0452], "angle_as_laid_between_film_shortest_in_plane_bond_and_face_shortest_repeat_degrees": 10.9, "k_mesh": [3, 3, 1], "crystals": ["Ti₂SnC is indexed in P63/mmc, with a = 3.156 Å, c = 13.692 Å, as DFT relaxed it. It started from the Materials Project's entry mp-3871, which PET-MAD relaxed first.", "Sb is indexed in R-3m, with a = 4.328 Å, c = 11.344 Å, as DFT relaxed it. It started from the Crystallography Open Database's entry 9009655, which PET-MAD relaxed first."], "structure_relaxed_by_PET_MAD": {"cell_angstrom": [[0.0, 10.933, 0.0], [-9.468, -5.467, 0.0], [0.0, 0.0, 34.374]], "elements": ["Ti", "Ti", "Ti", "Ti", "Ti", "Ti", "Ti", "Ti", "Ti", "Ti", "Ti", "Ti", "C", "C", "C", "C", "C", "C", "C", "C", "C", "C", "C", "C", "Ti", "Ti", "Ti", "Ti", "Ti", "Ti", "Ti", "Ti", "Ti", "Ti", "Ti", "Ti", "Sn", "Sn", "Sn", "Sn", "Sn", "Sn", "Sn", "Sn", "Sn", "Sn", "Sn", "Sn", "Ti", "Ti", "Ti", "Ti", "Ti", "Ti", "Ti", "Ti", "Ti", "Ti", "Ti", "Ti", "C", "C", "C", "C", "C", "C", "C", "C", "C", "C", "C", "C", "Ti", "Ti", "Ti", "Ti", "Ti", "Ti", "Ti", "Ti", "Ti", "Ti", "Ti", "Ti", "Sn", "Sn", "Sn", "Sn", "Sn", "Sn", "Sn", "Sn", "Sn", "Sn", "Sn", "Sn", "Sb", "Sb", "Sb", "Sb", "Sb", "Sb", "Sb", "Sb", "Sb", "Sb", "Sb", "Sb", "Sb", "Sb", "Sb", "Sb", "Sb", "Sb", "Sb", "Sb", "Sb", "Sb", "Sb", "Sb", "Sb", "Sb", "Sb", "Sb", "Sb", "Sb", "Sb", "Sb", "Sb", "Sb", "Sb", "Sb", "Sb", "Sb", "Sb", "Sb", "Sb", "Sb"], "positions_angstrom": [[-7.898, 0.91, 17.025], [-6.324, 3.638, 17.173], [-7.896, 6.4, 17.095], [-6.317, -1.816, 17.006], [-4.75, 0.9, 17.105], [-3.138, 3.649, 17.2], [-1.557, 6.374, 17.121], [-4.741, 6.401, 17.165], [-3.148, 9.126, 17.108], [-1.572, 0.901, 17.119], [-9.456, -1.815, 17.022], [-9.482, 3.656, 17.117], [-7.895, 2.748, 16.015], [-6.302, 5.466, 16.063], [-7.88, -2.739, 15.961], [-6.313, 0.017, 15.969], [-4.732, 2.745, 16.084], [-3.158, 5.466, 16.083], [-1.586, 8.204, 16.001], [-4.718, 8.202, 16.011], [-3.15, 0.017, 16.001], [-1.585, 2.731, 16.029], [-9.481, -0.0, 15.968], [-9.461, 5.462, 15.993], [-6.297, 1.858, 14.896], [-4.727, 4.556, 14.952], [-6.29, 7.266, 14.887], [-4.716, -0.899, 14.88], [-3.164, 1.848, 14.924], [-1.613, 4.556, 14.902], [-9.482, 1.838, 14.887], [-3.158, 7.274, 14.916], [-1.578, 10.029, 14.897], [-9.476, -3.653, 14.882], [-7.892, -0.905, 14.841], [-7.87, 4.558, 14.913], [-7.885, 0.919, 12.545], [-6.302, 3.651, 12.559], [-7.886, -4.563, 12.551], [-6.303, -1.833, 12.543], [-4.73, 0.915, 12.553], [-3.164, 3.642, 12.56], [-1.581, 6.371, 12.553], [-4.725, 6.362, 12.558], [-3.151, -1.834, 12.551], [-1.586, 0.91, 12.552], [-0.011, 3.639, 12.545], [0.006, 9.113, 12.551], [-6.312, 1.822, 10.214], [-4.734, 4.556, 10.214], [-6.312, -3.644, 10.214], [-4.734, -0.911, 10.214], [-3.156, 1.822, 10.214], [-1.578, 4.556, 10.214], [0.0, 7.289, 10.214], [-3.156, 7.289, 10.214], [-1.578, -0.911, 10.214], [0.0, 1.822, 10.214], [-7.89, -0.911, 10.214], [-7.89, 4.556, 10.214], [-7.891, 2.733, 9.098], [-6.312, 5.467, 9.098], [-7.891, -2.733, 9.098], [-6.312, 0.0, 9.098], [-4.734, 2.733, 9.098], [-3.156, 5.467, 9.098], [-1.578, 8.2, 9.098], [-4.734, -2.733, 9.098], [-3.156, 0.0, 9.098], [-1.578, 2.733, 9.098], [-0.0, 5.467, 9.098], [-0.0, 0.0, 9.098], [-7.89, 0.911, 7.999], [-6.312, 3.644, 7.999], [-7.89, -4.556, 7.999], [-6.312, -1.822, 7.999], [-4.734, 0.911, 7.999], [-3.156, 3.644, 7.999], [-1.578, 6.378, 7.999], [-4.734, 6.378, 7.999], [-3.156, -1.822, 7.999], [-1.578, 0.911, 7.999], [-9.468, -1.822, 7.999], [-9.468, 3.644, 7.999], [-6.307, 1.819, 5.5], [-4.729, 4.552, 5.5], [-6.307, 7.286, 5.5], [-4.729, -0.914, 5.5], [-3.151, 1.819, 5.5], [-1.573, 4.552, 5.5], [-9.463, 1.819, 5.5], [-3.151, 7.286, 5.5], [-1.573, 10.019, 5.5], [-9.463, -3.648, 5.5], [-7.885, -0.914, 5.5], [-7.885, 4.552, 5.5], [-4.817, 4.671, 19.494], [-6.206, 8.456, 19.606], [-8.932, 5.365, 19.51], [-11.615, 2.412, 19.505], [-7.297, 12.529, 19.562], [-10.315, 9.578, 19.535], [-3.298, 11.73, 19.508], [-7.035, 3.921, 21.235], [-8.507, 7.791, 21.208], [-11.107, 4.679, 21.33], [-4.34, 6.996, 21.231], [-9.712, 11.839, 21.22], [-2.995, 14.087, 21.194], [-5.598, 10.884, 21.229], [-2.547, 5.472, 23.582], [-3.9, 9.377, 23.582], [-6.605, 6.253, 23.582], [-9.31, 3.13, 23.582], [-5.252, 13.282, 23.582], [-7.958, 10.158, 23.582], [-10.663, 7.034, 23.582], [-4.802, 4.692, 25.092], [-6.154, 8.596, 25.092], [-8.86, 5.472, 25.092], [-11.565, 2.349, 25.092], [-7.507, 12.501, 25.092], [-10.212, 9.377, 25.092], [-3.449, 11.72, 25.092], [-7.056, 3.911, 27.364], [-8.409, 7.815, 27.364], [-11.114, 4.692, 27.364], [-4.351, 7.034, 27.364], [-9.761, 11.72, 27.364], [-2.998, 14.063, 27.364], [-5.703, 10.939, 27.364], [-2.547, 5.472, 28.874], [-3.9, 9.377, 28.874], [-6.605, 6.253, 28.874], [-9.31, 3.13, 28.874], [-5.252, 13.282, 28.874], [-7.958, 10.158, 28.874], [-10.663, 7.034, 28.874]]}, "structure_relaxed_by_DFT": {"cell_angstrom": [[0.0, 10.933, 0.0], [-9.468, -5.467, 0.0], [0.0, 0.0, 34.374]], "elements": ["Ti", "Ti", "Ti", "Ti", "Ti", "Ti", "Ti", "Ti", "Ti", "Ti", "Ti", "Ti", "C", "C", "C", "C", "C", "C", "C", "C", "C", "C", "C", "C", "Ti", "Ti", "Ti", "Ti", "Ti", "Ti", "Ti", "Ti", "Ti", "Ti", "Ti", "Ti", "Sn", "Sn", "Sn", "Sn", "Sn", "Sn", "Sn", "Sn", "Sn", "Sn", "Sn", "Sn", "Ti", "Ti", "Ti", "Ti", "Ti", "Ti", "Ti", "Ti", "Ti", "Ti", "Ti", "Ti", "C", "C", "C", "C", "C", "C", "C", "C", "C", "C", "C", "C", "Ti", "Ti", "Ti", "Ti", "Ti", "Ti", "Ti", "Ti", "Ti", "Ti", "Ti", "Ti", "Sn", "Sn", "Sn", "Sn", "Sn", "Sn", "Sn", "Sn", "Sn", "Sn", "Sn", "Sn", "Sb", "Sb", "Sb", "Sb", "Sb", "Sb", "Sb", "Sb", "Sb", "Sb", "Sb", "Sb", "Sb", "Sb", "Sb", "Sb", "Sb", "Sb", "Sb", "Sb", "Sb", "Sb", "Sb", "Sb", "Sb", "Sb", "Sb", "Sb", "Sb", "Sb", "Sb", "Sb", "Sb", "Sb", "Sb", "Sb", "Sb", "Sb", "Sb", "Sb", "Sb", "Sb"], "positions_angstrom": [[-7.911, 0.902, 16.962], [-6.334, 3.634, 17.099], [-7.884, 6.392, 17.02], [-6.316, -1.806, 16.948], [-4.754, 0.906, 17.026], [-3.142, 3.641, 17.126], [-1.567, 6.372, 17.047], [-4.739, 6.41, 17.09], [-3.156, 9.154, 17.039], [-1.554, 0.891, 17.052], [-9.448, -1.828, 16.963], [-9.499, 3.637, 17.058], [-7.907, 2.746, 15.966], [-6.304, 5.466, 16.001], [-7.881, -2.74, 15.92], [-6.318, 0.014, 15.925], [-4.739, 2.746, 16.016], [-3.162, 5.464, 16.017], [-1.592, 8.203, 15.947], [-4.721, 8.213, 15.961], [-3.151, 0.022, 15.943], [-1.584, 2.723, 15.981], [-9.485, -0.003, 15.928], [-9.461, 5.455, 15.941], [-6.303, 1.856, 14.839], [-4.73, 4.555, 14.893], [-6.291, 7.264, 14.83], [-4.723, -0.894, 14.819], [-3.16, 1.849, 14.865], [-1.616, 4.554, 14.848], [-9.486, 1.829, 14.829], [-3.166, 7.278, 14.861], [-1.579, 10.027, 14.838], [-9.473, -3.654, 14.827], [-7.898, -0.908, 14.792], [-7.875, 4.55, 14.857], [-7.889, 0.924, 12.517], [-6.308, 3.656, 12.526], [-7.89, -4.556, 12.522], [-6.307, -1.826, 12.515], [-4.735, 0.92, 12.522], [-3.166, 3.646, 12.526], [-1.583, 6.376, 12.524], [-4.727, 6.371, 12.526], [-3.153, -1.827, 12.521], [-1.587, 0.914, 12.522], [-0.013, 3.644, 12.517], [0.002, 9.118, 12.521], [-6.312, 1.822, 10.214], [-4.734, 4.556, 10.214], [-6.312, -3.644, 10.214], [-4.734, -0.911, 10.214], [-3.156, 1.822, 10.214], [-1.578, 4.556, 10.214], [0.0, 7.289, 10.214], [-3.156, 7.289, 10.214], [-1.578, -0.911, 10.214], [0.0, 1.822, 10.214], [-7.89, -0.911, 10.214], [-7.89, 4.556, 10.214], [-7.891, 2.733, 9.098], [-6.312, 5.467, 9.098], [-7.891, -2.733, 9.098], [-6.312, 0.0, 9.098], [-4.734, 2.733, 9.098], [-3.156, 5.467, 9.098], [-1.578, 8.2, 9.098], [-4.734, -2.733, 9.098], [-3.156, 0.0, 9.098], [-1.578, 2.733, 9.098], [-0.0, 5.467, 9.098], [-0.0, 0.0, 9.098], [-7.89, 0.911, 7.999], [-6.312, 3.644, 7.999], [-7.89, -4.556, 7.999], [-6.312, -1.822, 7.999], [-4.734, 0.911, 7.999], [-3.156, 3.644, 7.999], [-1.578, 6.378, 7.999], [-4.734, 6.378, 7.999], [-3.156, -1.822, 7.999], [-1.578, 0.911, 7.999], [-9.468, -1.822, 7.999], [-9.468, 3.644, 7.999], [-6.307, 1.819, 5.5], [-4.729, 4.552, 5.5], [-6.307, 7.286, 5.5], [-4.729, -0.914, 5.5], [-3.151, 1.819, 5.5], [-1.573, 4.552, 5.5], [-9.463, 1.819, 5.5], [-3.151, 7.286, 5.5], [-1.573, 10.019, 5.5], [-9.463, -3.648, 5.5], [-7.885, -0.914, 5.5], [-7.885, 4.552, 5.5], [-4.807, 4.674, 19.363], [-6.208, 8.519, 19.546], [-8.971, 5.44, 19.383], [-11.52, 2.42, 19.383], [-7.374, 12.502, 19.502], [-10.273, 9.523, 19.476], [-3.358, 11.662, 19.398], [-7.07, 3.931, 21.092], [-8.463, 7.812, 21.221], [-11.113, 4.69, 21.228], [-4.316, 7.031, 21.097], [-9.723, 11.765, 21.225], [-3.003, 14.053, 21.066], [-5.684, 10.9, 21.254], [-2.544, 5.477, 23.524], [-3.897, 9.382, 23.524], [-6.602, 6.258, 23.524], [-9.307, 3.134, 23.524], [-5.25, 13.286, 23.524], [-7.955, 10.162, 23.524], [-10.66, 7.039, 23.524], [-4.799, 4.696, 25.035], [-6.151, 8.601, 25.035], [-8.857, 5.477, 25.035], [-11.562, 2.353, 25.035], [-7.504, 12.505, 25.035], [-10.209, 9.382, 25.035], [-3.446, 11.724, 25.035], [-7.053, 3.915, 27.306], [-8.406, 7.82, 27.306], [-11.111, 4.696, 27.306], [-4.348, 7.039, 27.306], [-9.758, 11.724, 27.306], [-2.995, 14.067, 27.306], [-5.7, 10.944, 27.306], [-2.544, 5.477, 28.816], [-3.897, 9.382, 28.816], [-6.602, 6.258, 28.816], [-9.307, 3.134, 28.816], [-5.25, 13.286, 28.816], [-7.955, 10.162, 28.816], [-10.66, 7.039, 28.816]]}, "work_of_adhesion_is_capped": "The calculated work to part is larger than the metal's own work of cohesion, so the work of adhesion is the latter. The work to part is the interface's, and a margin of under about 0.1 J/m² doesn't settle which would break first.", "notes_on_the_results": {"known_limit": "The work to part is the strained film's, while the metal's surface energy is the unstrained one. The contact angle, the cap on the work of adhesion and any interface energy therefore mix the two, and may be biased where the strain changes the film's area by over 5%, as it does in this cell. The size of that bias wasn't calculated. "}, "run_times": ["search of a film's placings with PET-MAD (138 atoms): 42 s on 16 vCPUs (AMD EPYC).", "r²SCAN+rVV10 relaxation of a slab, 5 runs (42 to 138 atoms): 34 to 778 s each on 16 vCPUs (AMD EPYC, Intel Xeon)."]}